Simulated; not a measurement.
{"formula": "RuPS", "space_group": "P2_1/c", "property": "quasiparticle band gap", "method": {"name": "G₀W₀ from r²SCAN with the DFT code's correction for the incomplete basis, without phonons or spin–orbit coupling, but for the values that name the coupling", "program": "The DFT code, with the basis correction from", "known_error": "In our tests on 13 compounds of Ru, Pd, Os, Ir or Pt, G₀W₀ from r²SCAN with the basis correction and the self-energy's diagonal alone missed 8 measured band gaps by 0.1 eV on average (by 13% in the median) and by 0.3 at worst, and was too wide in 5 and too narrow in 3. It lay from 0.12 eV below to 0.54 eV above the 5 measured optical gaps, which excitons can lower, and differed from them by 10% in the median. Spin–orbit coupling was included in those tests."}, "notes": ["For the gap with spin–orbit coupling, each band edge is moved as the coupling moves it in r²SCAN.", "Coordinates of k are in the reciprocal axes of the conventional cell."], "caution": "The crystal's structure or ground state is in some doubt; see the notes after the results.", "values": {"band_gap_eV": 0.97, "gap_type": "indirect", "valence_top_at": "zone-boundary point k = (0.5, 0, 0)", "conduction_bottom_at": "Γ", "least_direct_gap_eV": 1.42, "least_direct_gap_at": "near k = (0.07, 0.34, −0.01)", "numerical_error_eV": 0.25, "quasiparticle_weight_at_valence_top": 0.76, "quasiparticle_weight_at_conduction_bottom": 0.74, "gap_between_the_same_states_in_r²SCAN_eV": 0.69, "gap_between_the_same_states_with_bare_exchange_eV": 5.7, "band_gap_with_spin_orbit_eV": 0.97, "least_direct_gap_with_spin_orbit_eV": 1.41}, "structure": {"cell": {"a": 5.747, "b": 5.772, "c": 5.812, "beta": 110.7}, "sites": [["Ru", "4e", 0.226, 0.0023, 0.2073], ["P", "4e", 0.3489, 0.1216, 0.6278], ["S", "4e", 0.1646, 0.6211, 0.309]], "relaxed_in": "r²SCAN", "starting_structure": "a calculated one from the Materials Project"}, "ground_state": {"method": "r²SCAN", "program": "dft", "energy_above_hull_meV_per_atom": 92, "band_gap_eV": 0.69, "magnetic_order": "none"}, "notes_on_the_results": {"notes": ["On 96 k-points, with the screening and the empty bands cut off at 100 eV, G₀W₀'s gap is an unconverged 1.15 eV between the final edge states. Extrapolating the mesh, from 36 and 96 points, changes that by 0.00 eV. The DFT code's own correction for the incomplete basis, taken from two further runs on that finer mesh, one without it and one with it and with the program's own choice of bands and screening cutoff, changes it by −0.17 eV. The numerical error is about ±0.25 eV, mostly from the basis. The basis's share of that error isn't measured for this crystal, but is taken as 40% of the correction, and at least 0.25 eV.", "The compact d levels of Ru converge very slowly with the basis in GW, so where they form a band edge, the gap rests on the DFT code's correction for that basis, and may be off by a few tenths of an eV. Its accuracy isn't established for Ru, where the error may be larger.", "Spin–orbit coupling changes r²SCAN's gap by under 0.02 eV.", "As is usual, this G₀W₀ takes only the self-energy's diagonal, and linearises the quasiparticle equation. The weights Z are from the runs without the basis correction.", "The DFT code gives the quasiparticle levels and their correction for the basis, and our own scripts extrapolate them in k-points and interpolate them onto a denser mesh of k-points.", "The remaining notes are on the crystal's structure and ground state.", "The crystal lies 92 meV per atom above another structure of this formula, one from our own calculations in space group P2_1/c too but with its atoms arranged differently."]}, "run_times": {"this_property": ["G₀W₀@r²SCAN quasiparticle energies with their ground state (12 atoms, 36 k-points, 464 bands, 100 eV screening cutoff): 16 s on 16 vCPUs (AMD EPYC).", "G₀W₀@r²SCAN quasiparticle energies with their ground state (12 atoms, 96 k-points, 464 bands, 100 eV screening cutoff): 32 s on 60 vCPUs (Intel Xeon).", "r²SCAN single point with band energies, 2 runs (12 atoms, 150 k-points): 10 s (bands at 1 k-point) and 14 s (bands at 40 k-points) on 4 vCPUs (AMD EPYC).", "G₀W₀@r²SCAN quasiparticle energies without the basis correction, with their ground state (12 atoms, 96 k-points, 464 bands, 100 eV screening cutoff): 2.7 min on 4 vCPUs (Intel Xeon).", "G₀W₀@r²SCAN quasiparticle energies with the basis correction, with their ground state (12 atoms, 96 k-points, 300 bands, 100 eV screening cutoff): 4.1 min on 4 vCPUs (Intel Xeon).", "r²SCAN+SOC single point with band energies (12 atoms, 90 k-points, with a search for the band edges over many further k-points): 11 s on 16 vCPUs (AMD EPYC).", "Together these used 68 vCPU-minutes."]}}